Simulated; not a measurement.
{"formula": "BiNbO4", "space_group": "C2", "property": "refractive index and optical absorption", "method": {"name": "r²SCAN by independent particles, moved to HSE06's gap, without excitons, local fields, phonons or spin–orbit coupling", "program": "dft", "known_error": "In our tests on 54 crystals with direct gaps over 1.2 eV, it missed the refractive index measured below the gap by 3% on average, while Abbe numbers were about a quarter too high, and absorption near the edge was often only half the measured."}, "notes": ["If p, d or f levels of Bi form a band edge, spin–orbit coupling mixes them, which can brighten a weak or forbidden transition, though not one that parity forbids, and can shrink the spread between polarisations.", "The onsets share the error of HSE06's gap. In our tests on 25 oxides of early transition metals to which it gave 2 to 4 eV, HSE06 missed the measured gap, mostly an edge of absorption, by 0.4 eV on average, and was usually too wide.", "Coordinates of k are in the reciprocal axes of the conventional cell.", "The remaining notes are on the crystal's structure and ground state.", "With spin–orbit coupling a gap in r²SCAN is usually too narrow, so it needn't be nearer the real one than the gap without."], "caution": "Some of these results are doubtful; see the notes after them.", "values": {"refractive_index_at_long_wavelengths": 2.21, "electronic_permittivity": 4.87, "refractive_index_at_589_nm": 2.28, "refractive_index_at_589_nm_by_polarisation": {"along b": 2.17, "at 26° from c": 2.18, "at 47° from a": 2.49}, "birefringence_at_long_wavelengths": 0.273, "birefringence_at_589_nm": 0.314, "abbe_number": 22, "onset_of_direct_absorption_at_1_per_μm_eV": 4.59, "onset_above_band_gap_eV": 0.91, "onset_of_direct_absorption_at_10_per_μm_eV": 4.82, "direct_absorption_at_589_nm_per_μm": 0, "efficiency_of_an_ideal_solar_cell_0.5_μm_thick_by_direct_absorption_percent": 0.0}, "structure": {"cell": {"a": 6.081, "b": 5.625, "c": 5.816, "beta": 111.22}, "sites": [["Bi", "2a", 0, 0, 0], ["Nb", "2b", 0, 0.3713, 0.5], ["O", "4c", 0.1348, 0.2892, 0.8487], ["O", "4c", 0.2472, 0.0778, 0.4513]], "relaxed_in": "r²SCAN", "starting_structure": "a calculated one from the Alexandria database"}, "ground_state": {"method": "r²SCAN", "program": "dft", "energy_above_hull_meV_per_atom": 105, "magnetic_order": "none"}, "notes_on_the_results": {"notes": ["Every transition is moved up by 0.87 eV, which makes the least direct gap 4.46 eV, as in HSE06. The band gap in HSE06 is 3.68 eV, and without phonons nothing is absorbed between the two.", "The transition across r²SCAN's least direct gap, at a point near k = (0, 0.07, 0.5), is weak: its Kane energy 2|p|²/m is 0.11 eV, as a mean over polarisations. The first transition at that point whose mean Kane energy is 1 eV or more lies 0.98 eV higher.", "Some polarisation reaches 1 per μm at 4.50 eV, and at 4.77 eV all of them do, a spread of 0.26 eV. The first polarisation lies at 50° from a and the last along b, 90° apart.", "Up to 11 eV, the mean ε₂, smoothed by 0.1 eV, has peaks of 9.2 at 5.9 eV, 6.2 at 7.8 eV and 5.1 at 9.1 eV.", "Spin–orbit coupling, which is left out, narrows the least direct gap by 0.47 eV, and may move the onsets by as much.", "The remaining notes are on the crystal's structure and ground state.", "The crystal lies 105 meV per atom above another structure of this formula, a measured one (COD 1532718) in space group Pnna.", "Without spin–orbit coupling, a wide gap in r²SCAN of an oxide of Bi is typically within about 10% of the measured edge of absorption."]}, "run_times": {"this_property": ["HSE06 single point with band energies (6 atoms, 96 k-points, bands at 4 k-points): 14 s on 16 vCPUs (AMD EPYC).", "r²SCAN single point with independent-particle optics (6 atoms, 192 k-points, 51 bands, k·p interpolation between the k-points): 25 s on 4 vCPUs (AMD EPYC).", "r²SCAN single point with independent-particle optics (6 atoms, 192 k-points, 1 k-point for the optics, 17 empty bands): 11 s on 4 vCPUs (AMD EPYC).", "Together these used 6.1 vCPU-minutes."]}}